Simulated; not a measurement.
{"formula": "Sc5RhIr4", "space_group": "P4/mmm", "property": "orbital make-up of the electronic states", "method": {"name": "r²SCAN, with Löwdin's projections of the states", "program": "our DFT code", "known_error": "In our tests on 61 crystals, our DFT code and VASP agreed within 0.05 eV on a centre and 1 point on a share nine times in ten, but another choice of orbitals often changes a share by 10 to 60% of itself, and typically moves a centre by 0.1 eV, or by 0.3 for an early metal's d and 0.7 for a metal's p."}, "notes": ["Our DFT code projects the states on free atoms' orbitals, made orthogonal by Löwdin's method, and our own script averages over energy, so counts and shares are approximate.", "A shell's centre is the mean energy of the middle 80% of its filled states, over all its element's atoms, and its marks are the means around their 10% and 90% points. Its count includes its share of the bonds, so a formally empty shell has one too.", "Energies are from the Fermi level, and states are counted down to −12 eV, or −17 for Sc 3d. A shell may have gaps between its marks, so its centre is a mean and needn't be a level. Weight in a distant band can pull a mark far out, and the centre too.", "Densities of states are of both spins, and are converged to about 5%, except beside narrow peaks and in dips. Those at the Fermi level are averaged over about 0.1 eV, so beside a steep edge they take in its tail.", "The rest of the states lies in shells that aren't named, such as most elements' outer s, or in no orbital, as between the atoms. Most metals' empty p shells aren't projected on, so their neighbours' counts and shares take in part of that weight.", "The d shell of Sc is wide enough to take in part of the neighbours' states, so its weight in the filled states and at the Fermi level can be too high.", "These states are calculated without spin–orbit coupling, which would split Ir 5d."], "values": {"filled_shells": {"Sc 3d": {"electrons_per_atom": 1.9, "centre_eV": -3.07, "lower_mark_eV": -4.9, "upper_mark_eV": -1.1}, "Rh 4d": {"electrons_per_atom": 8.4, "centre_eV": -2.99, "lower_mark_eV": -4.2, "upper_mark_eV": -1.8}, "Ir 5d": {"electrons_per_atom": 8.1, "centre_eV": -3.24, "lower_mark_eV": -4.6, "upper_mark_eV": -1.9}}, "states_at_the_fermi_level_per_eV_per_atom": 0.21, "mean_states_per_eV_per_atom_in_ranges_from_the_fermi_level": {"−1.5 to 0 eV": 0.31, "−0.3 to 0 eV": 0.13, "0 to 0.3 eV": 0.34, "0 to 1.5 eV": 0.71}, "shares_at_the_fermi_level_percent": {"Ir 5d": 43, "Sc 3d": 25, "Rh 4d": 12, "the rest": 21}, "states_at_the_fermi_level_per_eV_per_atom_of_its_element": {"Sc 3d": 0.1, "Rh 4d": 0.25, "Ir 5d": 0.22}}, "structure": {"cell": {"a": 3.206, "c": 16.11}, "sites": [["Sc", "1a", 0, 0, 0], ["Sc", "2g", 0, 0, 0.2003], ["Sc", "2g", 0, 0, 0.4006], ["Rh", "1d", 0.5, 0.5, 0.5], ["Ir", "2h", 0.5, 0.5, 0.1003], ["Ir", "2h", 0.5, 0.5, 0.301]], "relaxed_in": "r²SCAN", "starting_structure": "a calculated one from the Alexandria database"}, "ground_state": {"method": "r²SCAN", "program": "our DFT code", "energy_above_hull_meV_per_atom": 5, "magnetic_order": "none"}, "notes_on_the_results": {"notes": ["Within 1.5 eV of the Fermi level the density of states, per eV and atom and averaged over about 0.1 eV, is highest (1.00) at the upper end of that range. Within 1.5 eV of the Fermi level it is lowest (0.13) at −0.20 eV."]}, "run_times": {"this_property": ["Our DFT code, r²SCAN single point with density of states (10 atoms, 363 k-points, 1,600-point k-mesh for the density of states): 19 s on 16 vCPUs (AMD EPYC)."]}}